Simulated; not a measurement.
{"formula": "C9H11AlO2Se", "space_group": "P-1", "property": "effective masses", "method": {"name": "r²SCAN+rVV10 without spin–orbit coupling or phonons, as the bare bands' conductivity masses, averaged over each edge's carriers at 300 K", "program": "The DFT code and BoltzTraP2 26.3.1"}, "notes": ["A carrier's mass is the harmonic mean over directions.", "The distance to the next band is the least at one k-point, among the states within 0.1 eV of the edge.", "Coordinates of k are in the reciprocal axes of the conventional cell.", "The remaining notes are on the crystal's structure and ground state.", "In a crystal of molecules, the gap in r²SCAN+rVV10 was typically 35 to 45% narrower than by G₀W₀ in our tests."], "caution": "The crystal's structure or ground state is in some doubt; see the notes after the results.", "structure": {"cell": {"a": 7.13, "b": 8.011, "c": 9.633, "alpha": 100.35, "beta": 90.86, "gamma": 109.13}, "sites": [["Al", "2i", 0.2138, 0.1096, 0.3618], ["H", "2i", 0.0133, -0.0158, 0.1172], ["H", "2i", 0.0387, 0.6972, 0.0563], ["H", "2i", 0.0818, 0.2196, 0.1581], ["H", "2i", 0.1181, 0.9138, 0.7611], ["H", "2i", 0.3209, 0.8236, 0.9169], ["H", "2i", 0.4286, 0.5694, 0.3323], ["H", "2i", 0.2922, 0.3135, 0.8123], ["H", "2i", 0.3441, 0.182, 1.0179], ["H", "2i", 0.4274, 0.8207, 0.5391], ["H", "2i", 0.4284, 0.7001, 0.6753], ["H", "2i", 0.4631, 0.9324, 0.717], ["C", "2i", 0.0168, 0.2504, 0.5811], ["C", "2i", 0.0305, 0.0981, 0.2039], ["C", "2i", 0.1863, 0.6984, 0.0863], ["C", "2i", 0.2176, 0.6286, 0.2036], ["C", "2i", 0.3449, 0.7681, 0.0075], ["C", "2i", 0.4051, 0.624, 0.241], ["C", "2i", 0.5007, 0.1712, 0.3575], ["C", "2i", 0.4378, 0.3082, 0.8399], ["C", "2i", 0.4673, 0.2356, 0.9557], ["O", "2i", 0.1209, 0.8959, 0.4214], ["O", "2i", 0.1691, 0.2689, 0.5119], ["Se", "2i", 0.0047, 0.4697, 0.6908]], "relaxed_in": "r²SCAN+rVV10", "starting_structure": "a measured one from the Crystallography Open Database"}, "values": {"electron_mass_mₑ": 3.1, "electron_masses_by_direction_mₑ": {"at 9° from [1−10]": 2.1, "at 3° from [110]": 2.3, "at 3° from the normal to the ab plane": 18}, "electron_density_of_states_mass_mₑ": 4.0, "effective_density_of_conduction_states_at_300_K_per_cm3": 2e+20, "conduction_bottom_at": "Γ", "distance_to_the_next_conduction_band_eV": 0.16, "hole_mass_mₑ": 4.1, "hole_masses_by_direction_mₑ": {"along b": 2.7, "at 8° from the normal to the bc plane": 3.6, "at 4° from the normal to the ab plane": 12}, "hole_density_of_states_mass_mₑ": 3.9, "effective_density_of_valence_states_at_300_K_per_cm3": 1.9e+20, "valence_top_at": "zone-boundary point k = (0.5, 0, 0)", "distance_to_the_next_valence_band_eV": 0.15}, "ground_state": {"method": "r²SCAN+rVV10", "program": "dft", "energy_above_hull_meV_per_atom": 284, "magnetic_order": "none"}, "notes_on_the_results": {"notes": ["The remaining notes are on the crystal's structure and ground state.", "The crystal's relaxation moved far from the starting structure.", "Its volume ends 7% smaller than in the measured structure from which it began. The calculation leaves out thermal and zero-point expansion."], "on_the_method": {"known_error": "We have no test on crystals of molecules or on bands as narrow as its electrons' and holes', whose masses depend strongly on the functional, and whose real carriers often hop as small polarons."}}, "run_times": {"this_property": ["r²SCAN+rVV10 single point with band energies, 5 runs (48 atoms, 24 k-points): from 8 s (bands at 1 k-point) to 62 s (bands at 303 k-points) on 16 vCPUs, summing to 2.8 min.", "BoltzTraP2, band interpolation and Boltzmann transport (48 atoms, 7 bands, 324 irreducible k-points): 6 s on 4 vCPUs (Intel Xeon).", "Together these used 46 vCPU-minutes."]}}